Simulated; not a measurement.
{"formula": "Zr2Ni2AlBi", "space_group": "I-42d", "property": "electric field gradients and quadrupole couplings", "method": {"name": "r²SCAN", "program": "our DFT code", "known_error": "In our tests on 74 crystals, 83 quadrupole couplings of various elements lay typically 10% from the measured ones, and within 25% four times in five, though small ones can be far off."}, "notes": ["The gradients are for atoms at rest. Vzz is the tensor's principal value of largest size. A coupling is the size of eQVzz/h, for the isotope's tabulated quadrupole moment Q (Stone, IAEA, INDC(NDS)-0833, 2021, and for Bi arXiv:2503.19488). The gradients are calculated with harder PAW data than usual, which can change the gradients at elements other than Bi by about a tenth.", "Spin–orbit coupling is left out, which can move the gradients at and beside Bi. In our tests it moved some heavy elements' by next to nothing, and Bi's in Bi₂Se₃ by over half.", "The gradient at Ni is less sure than the known error says. In our repeats of gradients over 0.3 × 10²¹ V/m² that passed our other checks, our DFT code's and VASP's sizes differed by over a quarter at 17 of 48 sites of Ni and 12 of 44 of Ir, against 4% of all others.", "The remaining notes are on the crystal's structure and ground state.", "In an intermetallic compound, boride, carbide or silicide of a transition metal, the gap in r²SCAN can be too wide as well as too narrow."], "caution": "Some of these results are doubtful; see the notes after them.", "structure": {"cell": {"a": 6.09, "c": 12.172}, "sites": [["Zr", "8c", 0, 0, 0.2425], ["Ni", "8d", 0.2361, 0.25, 0.125], ["Al", "4a", 0, 0, 0], ["Bi", "4b", 0, 0, 0.5]], "relaxed_in": "r²SCAN", "starting_structure": "a calculated one from the Open Quantum Materials Database"}, "values": {"sites": {"Zr": {"Vzz_1e21_V_per_m2": -3.95, "asymmetry": 0.96, "isotope": "91Zr", "quadrupole_coupling_size_MHz": 16.8, "highest_NQR_line_MHz": 4.47}, "Ni": {"Vzz_1e21_V_per_m2": -4.87, "asymmetry": 0.92, "isotope": "61Ni", "quadrupole_coupling_size_MHz": 19.1, "highest_NQR_line_MHz": 10.8}, "Al": {"Vzz_1e21_V_per_m2": -0.44, "asymmetry": 0.0, "isotope": "27Al", "quadrupole_coupling_size_MHz": 1.57, "highest_NQR_line_MHz": 0.471}, "Bi": {"Vzz_1e21_V_per_m2": 7.99, "asymmetry": 0.0, "Vzz_axis": "along c", "isotope": "209Bi", "quadrupole_coupling_size_MHz": 81.5, "highest_NQR_line_MHz": 13.6}}}, "ground_state": {"method": "r²SCAN", "program": "our DFT code", "energy_above_hull_meV_per_atom": 0, "magnetic_order": "none"}, "notes_on_the_results": {"notes": ["By Löwdin's projections, Bi's p orbital along the axis of Vzz holds 1.25 electrons, and the two across it 1.26 each on average. These counts move charge from anions to cations, so they compare only between sites with like neighbours, and to about 0.03 electron. In our tests an imbalance of under 0.2 electron followed the gradient poorly.", "Where the asymmetry is near 1, Vzz's sign and axis say little."]}, "run_times": {"this_property": ["Our DFT code, r²SCAN single point with electric field gradients (12 atoms, 200 k-points, 800 eV cutoff): 61 s on 4 vCPUs (AMD EPYC).", "Our DFT code, r²SCAN single point (12 atoms, 200 k-points): 36 s on 4 vCPUs (AMD EPYC).", "Together these used 6.5 vCPU-minutes."]}}